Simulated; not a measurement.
{"formula": "La3YCu4", "space_group": "P4/mmm", "property": "electric field gradients and quadrupole couplings", "method": {"name": "r²SCAN", "program": "dft", "known_error": "In our tests on 74 crystals, 83 quadrupole couplings of various elements lay typically 10% from the measured ones, and within 25% four times in five, though small ones can be far off."}, "notes": ["The gradients are for atoms at rest. Vzz is the tensor's principal value of largest size. A coupling is the size of eQVzz/h, for the isotope's tabulated quadrupole moment Q (Stone, IAEA, INDC(NDS)-0833, 2021). A site's number counts its element's sites in the structure's order."], "caution": "Some of these results are doubtful; see the notes after them.", "values": {"sites": {"La1": {"Vzz_1e21_V_per_m2": -2.84, "asymmetry": 0.0, "isotope": "139La", "quadrupole_coupling_size_MHz": 14.2, "highest_NQR_line_MHz": 3.03}, "La2": {"Vzz_1e21_V_per_m2": -3.68, "asymmetry": 0.0, "isotope": "139La", "quadrupole_coupling_size_MHz": 18.3, "highest_NQR_line_MHz": 3.93}, "Y": {"Vzz_1e21_V_per_m2": 4.44, "asymmetry": 0.0}, "Cu1": {"Vzz_1e21_V_per_m2": 0.19, "asymmetry": 0.0, "Vzz_axis": "along c", "isotope": "63Cu", "quadrupole_coupling_size_MHz": 1.01, "highest_NQR_line_MHz": 0.506}, "Cu2": {"Vzz_1e21_V_per_m2": -0.44, "asymmetry": 0.0, "Vzz_axis": "along c (towards a neighbouring Cu)", "isotope": "63Cu", "quadrupole_coupling_size_MHz": 2.33, "highest_NQR_line_MHz": 1.17}}}, "structure": {"cell": {"a": 3.591, "c": 14.461}, "sites": [["La", "1a", 0, 0, 0], ["La", "2g", 0, 0, 0.2557], ["Y", "1b", 0, 0, 0.5], ["Cu", "2h", 0.5, 0.5, 0.1274], ["Cu", "2h", 0.5, 0.5, 0.3923]], "relaxed_in": "r²SCAN", "starting_structure": "a calculated one from the Alexandria database"}, "ground_state": {"method": "r²SCAN", "program": "dft", "energy_above_hull_meV_per_atom": 49, "magnetic_order": "none"}, "notes_on_the_results": {"notes": ["At Cu1, a coarser mesh of k-points changes the gradient by 23%.", "At Cu2, a coarser mesh of k-points changes the gradient by 7%.", "By Löwdin's projections, Cu1's d orbitals hold 9.69 electrons, and dxy + dx²−y² − (dxz + dyz)/2 − dz² is +0.01, with z along the axis of Vzz; Cu2's d orbitals hold 9.70 electrons, and dxy + dx²−y² − (dxz + dyz)/2 − dz² is 0.00, with z along the axis of Vzz. These counts move charge from anions to cations, so they compare only between sites with like neighbours, and to about 0.03 electron. A positive imbalance makes Vzz more positive, but uneven p orbitals, which aren't counted, often outweigh it.", "At La1, La2 and Y, a coarser mesh of k-points may change the gradient by up to a quarter, or by 0.04 × 10²¹ V/m² where it is small."]}, "run_times": {"this_property": ["r²SCAN single point with electric field gradients (8 atoms, 2,048 k-points): 19 s on 16 vCPUs (AMD EPYC).", "r²SCAN single point with electric field gradients (8 atoms, 972 k-points): 45 s on 4 vCPUs (AMD EPYC).", "r²SCAN single point (8 atoms, 484 k-points): 31 s on 4 vCPUs (AMD EPYC).", "Together these used 10 vCPU-minutes."]}}